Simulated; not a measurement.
{"material": "amorphous B₀.₅Ga₀.₅O₀.₉₁N₀.₃₉ on Ge", "family": "amorphous insulators on silicon, germanium and other cubic channels", "design": {"channel": "Ge", "host": "B", "guest": "Ga", "share": 0.5, "nitrogen": 0.3}, "what": "one cell of amorphous B₀.₅Ga₀.₅O₀.₉₁N₀.₃₉", "formula": "Ga29B29N22O54", "method": "Quenched from the melt with the learned potential PET-MAD, which also gave the vibrations, and relaxed with its cell in r²SCAN (our DFT code). The gap with vibrations is from one snapshot, so its difference from the gap at rest is noisy. A gap is at Γ. It passes over one filled level for every 20 anions, and up to as many empty ones that are spread over fewer than ten atoms. The optical permittivity is from r²SCAN in VASP.", "check_against_measurements": {"summary": "This method failed its check, against internal photoemission from one group on 12 channels and photoemission from seven groups on silicon. Between channels, a change in the insulator's conduction edge over the channel's valence edge was 0.68 eV off (root mean square), where 0.5 was allowed and predicting no change gives 0.70. A change of insulator was 0.69 eV off for electrons, against 0.64, and 0.87 for holes, against 0.92. Without silica, both were about twice as far off as predicting no change. Against internal photoemission, the conduction edges of insulators other than silica lay 0.5 eV too low on silicon, on average, and 0.5 eV too high on germanium. Barriers for holes were 0.7 eV too high on average, and Al₂O₃'s and HfO₂'s on silicon 0.9 to 2.3 eV too high. Nine of the alloy channels weren't compared, SiGe among them. The channel's gap, which the barrier for electrons subtracts, is unchecked, as are the density, the permittivity and the bonds.", "properties": {}}, "caveats": ["By our own rule, a cell is partly crystallised if its cations' strongest Bragg peak is over half a perfect crystal's. Glassy ones have 0.15 to 0.4 of it, and some lie between.", "The hybrid's gaps of these glasses can miss those of real films by about 2 eV either way. Silica's is 9.9 eV against a measured 8.9 (Afanas'ev and Stesmans, 2000)."], "quench_ps": 14.4, "partly_crystallised": false, "density_g_cm3": 3.364, "optical_permittivity_zz": 2.961, "gap_ev": {"r2scan": 3.111, "hse06": 4.146, "dielectric_dependent_pbe0": 5.7, "dielectric_dependent_pbe0_with_vibrations": 5.315}, "cations": {"B": {"anions_around": 2.966, "median_bond_angstrom": 1.396}, "Ga": {"anions_around": 4.172, "median_bond_angstrom": 1.908}}, "largest_force_left_ev_angstrom": 0.058, "structure_from_learned_potential": {"lattice_angstrom": [[12.033, 0.0, 0.0], [0.0, 12.033, 0.0], [0.0, 0.0, 12.033]], "sites_fractional": [["O", 0.7649, 0.0305, 0.7199], ["B", 0.8187, 0.9315, 0.6921], ["O", 0.2512, 0.4231, 0.0304], ["O", 0.1977, 0.681, 0.3079], ["B", 0.5847, 0.0821, 0.1292], ["O", 0.2586, 0.3574, 0.5871], ["B", 0.3683, 0.4291, 0.3048], ["B", 0.7998, 0.382, 0.7295], ["Ga", 0.8304, 0.3385, 0.2975], ["O", 0.8605, 0.8672, 0.4808], ["Ga", 0.8859, 0.4667, 0.9507], ["N", 0.6576, 0.571, 0.1017], ["N", 0.5663, 0.1988, 0.1282], ["N", 0.7669, 0.4341, 0.399], ["Ga", 0.8891, 0.2265, 0.8979], ["O", 0.9785, 0.8316, 0.87], ["Ga", 0.2135, 0.8131, 0.009], ["Ga", 0.6112, 0.9256, 0.7163], ["Ga", 0.7715, 0.6648, 0.0616], ["O", 0.2981, 0.9307, 0.6999], ["B", 0.0268, 0.4893, 0.2518], ["O", 0.4387, 0.7091, 0.6769], ["B", 0.6539, 0.2704, 0.1597], ["O", 0.3192, 0.5306, 0.3307], ["Ga", 0.8477, 0.1545, 0.6751], ["N", 0.3143, 0.143, 0.102], ["O", 0.0385, 0.4044, 0.7096], ["O", 0.1477, 0.9922, 0.5935], ["B", 0.1609, 0.3917, 0.9691], ["O", 0.8412, 0.3659, 0.8409], ["N", 0.7303, 0.713, 0.3528], ["O", 0.2133, 0.3058, 0.402], ["B", 0.92, 0.1636, 0.4444], ["O", 0.3783, 0.7711, 0.4643], ["O", 0.8604, 0.6641, 0.7254], ["Ga", 0.0574, 0.7456, 0.2226], ["O", 0.74, 0.8507, 0.6629], ["B", 0.2776, 0.2463, 0.6221], ["B", 0.3362, 0.036, 0.0553], ["O", 0.3964, 0.5454, 0.0757], ["B", 0.8277, 0.7364, 0.28], ["Ga", 0.3108, 0.7699, 0.7292], ["N", 0.128, 0.7144, 0.0829], ["B", 0.1841, 0.9543, 0.6912], ["B", 0.2125, 0.1493, 0.162], ["Ga", 0.5146, 0.6318, 0.1217], ["O", 0.9432, 0.2151, 0.039], ["O", 0.772, 0.4877, 0.6998], ["O", 0.0351, 0.9064, 0.1809], ["O", 0.7954, 0.4202, 0.0649], ["N", 0.1786, 0.707, 0.6977], ["B", 0.114, 0.6386, 0.6511], ["O", 0.7621, 0.6267, 0.5619], ["O", 0.0795, 0.3963, 0.5131], ["O", 0.5447, 0.7589, 0.0088], ["Ga", 0.8757, 0.7253, 0.8599], ["N", 0.0481, 0.4398, 0.0028], ["B", 0.9417, 0.8383, 0.4067], ["Ga", 0.003, 0.973, 0.562], ["B", 0.0103, 0.8948, 0.7825], ["Ga", 0.0874, 0.2759, 0.3261], ["Ga", 0.8314, 0.1119, 0.0997], ["N", 0.899, 0.6187, 0.972], ["Ga", 0.038, 0.0217, 0.3033], ["O", 0.0488, 0.5675, 0.5999], ["O", 0.8996, 0.9817, 0.0391], ["O", 0.5362, 0.0066, 0.1956], ["O", 0.0318, 0.9131, 0.4171], ["O", 0.181, 0.0544, 0.2234], ["O", 0.9839, 0.5762, 0.1962], ["O", 0.7325, 0.7552, 0.9333], ["O", 0.4301, 0.0178, 0.9838], ["B", 0.4676, 0.0887, 0.8928], ["Ga", 0.4725, 0.6595, 0.5385], ["O", 0.5778, 0.1198, 0.8889], ["N", 0.9388, 0.7536, 0.3271], ["Ga", 0.0403, 0.5967, 0.0449], ["O", 0.7609, 0.2312, 0.1894], ["B", 0.6653, 0.1046, 0.9569], ["O", 0.2018, 0.198, 0.691], ["O", 0.3965, 0.1101, 0.8147], ["O", 0.5186, 0.9409, 0.3695], ["N", 0.2765, 0.9361, 0.0846], ["N", 0.7818, 0.2922, 0.6557], ["O", 0.1318, 0.4924, 0.2963], ["O", 0.1623, 0.3067, 0.8973], ["O", 0.1434, 0.2397, 0.1761], ["O", 0.7649, 0.154, 0.9433], ["Ga", 0.5863, 0.7764, 0.3257], ["N", 0.9365, 0.9215, 0.6924], ["Ga", 0.4469, 0.8601, 0.9344], ["N", 0.0186, 0.1522, 0.3818], ["B", 0.1864, 0.3546, 0.4992], ["B", 0.8001, 0.5935, 0.6654], ["Ga", 0.4227, 0.2302, 0.1898], ["O", 0.6342, 0.3823, 0.1683], ["N", 0.545, 0.5375, 0.473], ["O", 0.5872, 0.7756, 0.4957], ["B", 0.9411, 0.9593, 0.1394], ["O", 0.3158, 0.7966, 0.8927], ["N", 0.5164, 0.9855, 0.6165], ["O", 0.8954, 0.0298, 0.2239], ["O", 0.8177, 0.7585, 0.1696], ["N", 0.3675, 0.1842, 0.5814], ["Ga", 0.3935, 0.0615, 0.67], ["B", 0.5172, 0.4229, 0.4594], ["B", 0.6256, 0.7938, 0.9283], ["O", 0.5728, 0.3277, 0.4981], ["Ga", 0.3387, 0.7588, 0.3127], ["O", 0.1203, 0.9297, 0.7832], ["B", 0.4989, 0.034, 0.3034], ["B", 0.0554, 0.4519, 0.6112], ["B", 0.3407, 0.4513, 0.0992], ["N", 0.98, 0.3744, 0.2535], ["N", 0.5789, 0.8731, 0.8543], ["N", 0.369, 0.3802, 0.1986], ["Ga", 0.0228, 0.3232, 0.1084], ["B", 0.2408, 0.9516, 0.1989], ["O", 0.259, 0.8879, 0.2857], ["N", 0.4532, 0.1409, 0.3251], ["B", 0.2144, 0.5691, 0.3098], ["N", 0.4719, 0.7247, 0.2405], ["Ga", 0.4428, 0.2196, 0.4553], ["Ga", 0.6954, 0.5659, 0.4215], ["Ga", 0.7458, 0.7744, 0.5168], ["O", 0.6647, 0.0407, 0.0549], ["B", 0.6959, 0.4603, 0.1085], ["Ga", 0.7341, 0.3341, 0.5128], ["O", 0.9675, 0.1796, 0.7791], ["Ga", 0.0984, 0.2744, 0.7638], ["Ga", 0.474, 0.8891, 0.5085], ["O", 0.9121, 0.1025, 0.5439], ["O", 0.8303, 0.2298, 0.4188], ["O", 0.4262, 0.3802, 0.3965]]}, "structure_after_r2scan": {"lattice_angstrom": [[11.803, 0.028, -0.064], [0.028, 11.991, -0.024], [-0.064, -0.024, 12.235]], "sites_fractional": [["O", 0.7659, 0.0276, 0.721], ["B", 0.8211, 0.9287, 0.6925], ["O", 0.254, 0.4187, 0.0304], ["O", 0.1945, 0.6833, 0.3101], ["B", 0.5827, 0.0835, 0.129], ["O", 0.2583, 0.3597, 0.5835], ["B", 0.3671, 0.4313, 0.3057], ["B", 0.8003, 0.38, 0.7284], ["Ga", 0.8258, 0.3356, 0.3015], ["O", 0.8641, 0.8649, 0.4821], ["Ga", 0.8855, 0.4681, 0.9477], ["N", 0.6579, 0.5721, 0.0959], ["N", 0.5656, 0.201, 0.1288], ["N", 0.7708, 0.4332, 0.4047], ["Ga", 0.8897, 0.2259, 0.8975], ["O", 0.9838, 0.8325, 0.8684], ["Ga", 0.2105, 0.8122, 0.0061], ["Ga", 0.6116, 0.9242, 0.717], ["Ga", 0.773, 0.6684, 0.0608], ["O", 0.305, 0.9273, 0.6999], ["B", 0.0221, 0.4904, 0.2554], ["O", 0.4395, 0.7075, 0.6738], ["B", 0.6552, 0.2722, 0.1586], ["O", 0.3175, 0.5328, 0.3332], ["Ga", 0.8496, 0.1511, 0.6759], ["N", 0.3107, 0.1452, 0.1021], ["O", 0.0388, 0.405, 0.708], ["O", 0.152, 0.9912, 0.5957], ["B", 0.161, 0.3886, 0.9704], ["O", 0.8413, 0.3654, 0.8389], ["N", 0.7315, 0.7106, 0.356], ["O", 0.2122, 0.3042, 0.4017], ["B", 0.9188, 0.1616, 0.4462], ["O", 0.3767, 0.7751, 0.4615], ["O", 0.8648, 0.658, 0.7304], ["Ga", 0.059, 0.7434, 0.2229], ["O", 0.7419, 0.8474, 0.6636], ["B", 0.279, 0.2488, 0.6198], ["B", 0.3312, 0.039, 0.053], ["O", 0.3936, 0.549, 0.0789], ["B", 0.8279, 0.7339, 0.2828], ["Ga", 0.3125, 0.7677, 0.7321], ["N", 0.1325, 0.7123, 0.0852], ["B", 0.1895, 0.9536, 0.6923], ["B", 0.2081, 0.1517, 0.1614], ["Ga", 0.5147, 0.6358, 0.1217], ["O", 0.9461, 0.213, 0.0368], ["O", 0.7695, 0.4851, 0.6971], ["O", 0.0349, 0.9013, 0.1829], ["O", 0.7941, 0.4176, 0.0569], ["N", 0.1753, 0.7059, 0.7059], ["B", 0.1177, 0.635, 0.652], ["O", 0.7665, 0.6262, 0.5648], ["O", 0.0722, 0.3858, 0.5142], ["O", 0.5452, 0.7657, 0.0097], ["Ga", 0.8785, 0.7258, 0.8609], ["N", 0.0477, 0.4379, 0.0042], ["B", 0.9447, 0.8361, 0.4071], ["Ga", 0.0054, 0.9703, 0.5614], ["B", 0.0151, 0.8947, 0.7815], ["Ga", 0.0837, 0.2754, 0.3251], ["Ga", 0.8333, 0.1115, 0.0969], ["N", 0.9004, 0.6199, 0.9723], ["Ga", 0.0383, 0.0202, 0.3047], ["O", 0.0588, 0.5631, 0.5935], ["O", 0.8985, 0.9768, 0.0408], ["O", 0.5348, 0.0084, 0.1953], ["O", 0.0352, 0.9124, 0.4168], ["O", 0.1759, 0.0559, 0.2196], ["O", 0.9847, 0.576, 0.194], ["O", 0.7352, 0.7602, 0.9351], ["O", 0.4252, 0.0218, 0.9809], ["B", 0.4629, 0.0913, 0.8904], ["Ga", 0.471, 0.6622, 0.5363], ["O", 0.5744, 0.1238, 0.8893], ["N", 0.941, 0.7513, 0.3286], ["Ga", 0.043, 0.5953, 0.0459], ["O", 0.7638, 0.2307, 0.1881], ["B", 0.6627, 0.1052, 0.9573], ["O", 0.2041, 0.2016, 0.6891], ["O", 0.392, 0.1088, 0.8106], ["O", 0.5192, 0.9426, 0.3676], ["N", 0.2705, 0.9391, 0.0803], ["N", 0.7842, 0.2899, 0.6557], ["O", 0.1239, 0.4956, 0.3105], ["O", 0.1619, 0.3065, 0.896], ["O", 0.1402, 0.2434, 0.1783], ["O", 0.7655, 0.1517, 0.9445], ["Ga", 0.5874, 0.7778, 0.3271], ["N", 0.9409, 0.9202, 0.6915], ["Ga", 0.4445, 0.8648, 0.9346], ["N", 0.0166, 0.1513, 0.382], ["B", 0.1833, 0.3513, 0.4976], ["B", 0.8021, 0.5911, 0.6674], ["Ga", 0.4206, 0.2326, 0.1903], ["O", 0.6386, 0.3852, 0.1702], ["N", 0.5448, 0.5387, 0.4743], ["O", 0.5879, 0.7774, 0.4958], ["B", 0.941, 0.956, 0.1401], ["O", 0.3148, 0.7944, 0.8929], ["N", 0.5218, 0.9882, 0.6136], ["O", 0.8973, 0.031, 0.2208], ["O", 0.8144, 0.757, 0.1744], ["N", 0.369, 0.1851, 0.5787], ["Ga", 0.3961, 0.0632, 0.6671], ["B", 0.5169, 0.4243, 0.4598], ["B", 0.6261, 0.7983, 0.9289], ["O", 0.5729, 0.3284, 0.4986], ["Ga", 0.3378, 0.7615, 0.3114], ["O", 0.1264, 0.9322, 0.7839], ["B", 0.498, 0.0355, 0.3015], ["B", 0.0562, 0.4475, 0.6094], ["B", 0.3401, 0.4532, 0.1018], ["N", 0.975, 0.3755, 0.253], ["N", 0.5769, 0.8745, 0.853], ["N", 0.368, 0.3841, 0.2006], ["Ga", 0.0159, 0.3261, 0.1098], ["B", 0.2356, 0.9523, 0.1929], ["O", 0.2562, 0.8887, 0.2783], ["N", 0.4512, 0.1425, 0.3238], ["B", 0.2101, 0.5711, 0.3166], ["N", 0.4726, 0.7246, 0.2416], ["Ga", 0.4414, 0.2208, 0.4528], ["Ga", 0.6977, 0.5654, 0.4253], ["Ga", 0.7483, 0.773, 0.519], ["O", 0.6604, 0.0411, 0.053], ["B", 0.6967, 0.461, 0.1044], ["Ga", 0.7358, 0.3315, 0.5149], ["O", 0.9692, 0.1774, 0.7806], ["Ga", 0.0989, 0.2746, 0.7639], ["Ga", 0.4759, 0.8932, 0.5058], ["O", 0.9144, 0.102, 0.5452], ["O", 0.8252, 0.2256, 0.4205], ["O", 0.4256, 0.3808, 0.3954]]}, "run_times": ["r²SCAN and HSE06 on the channel's crystal in our DFT code (8 atoms): 44 s on 16 vCPUs (Intel Xeon).", "melt, quench and vibrations of the glass with PET-MAD, 6 runs (134 atoms): 4,200 to 6,665 s each on 4 vCPUs (AMD EPYC).", "r²SCAN relaxation of the glass in our DFT code, 6 runs (134 atoms): 223 to 1,014 s each on 16 vCPUs (AMD EPYC, Intel Xeon).", "levels of the glass in our DFT code, once with HSE06 and twice with dielectric-dependent PBE0, 6 runs (134 atoms): 351 to 719 s each on 16 vCPUs (AMD EPYC, Intel Xeon).", "melt and quench of the insulator on the channel with PET-MAD, 10 runs (268 atoms): 950 to 1,632 s each on 16 vCPUs (AMD EPYC, Intel Xeon).", "r²SCAN relaxation of the stack in our DFT code, 10 runs (268 atoms): 263 to 537 s each on 16 vCPUs (AMD EPYC, Intel Xeon)."]}